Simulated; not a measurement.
{"title": "Later ligand exchange, on β-Si₃N₄(0001) with 6.0 NH₂ and 6.0 NH per nm²: first Sn(NMe₂)₄ binds at N–H and loses NMe₂ as HNMe₂; and in this step the grafted group loses NMe₂ as HNMe₂ to another N–H", "sort": "later ligand exchange", "process": "Steps of this sort occur in a precursor's half-cycle of atomic layer deposition. These molecules and this surface are one of many combinations that were calculated for comparison, and need not be a working process.", "equation": "N–H* + N–Sn(NMe₂)₃* → (N)₂Sn(NMe₂)₂* + HNMe₂", "notation": "A star marks what is bound to the surface. The atoms before a grafted atom count the surface's hydrogens that its ligands have taken, and it may be bonded to more. NMe₂ is dimethylamido.", "surface": "β-Si₃N₄(0001) with 6.0 NH₂ and 6.0 NH per nm², carrying the product of N–H* + Sn(NMe₂)₄ → N–Sn(NMe₂)₃* + HNMe₂. Its Sn atom is bonded to one NH of the face's own", "molecules": ["Sn(NMe₂)₄, tetrakis(dimethylamido)tin (TDMASn)", "HNMe₂, dimethylamine"], "series": [{"series": "on several surfaces: first Sn(NMe₂)₄ binds at X–H and loses NMe₂ as HNMe₂; and in this step the grafted group loses NMe₂ as HNMe₂ to another X–H", "what_changes": "the surface", "here": "β-Si₃N₄(0001) with 6.0 NH₂ and 6.0 NH per nm²"}, {"series": "on β-Si₃N₄(0001) with 6.0 NH₂ and 6.0 NH per nm²: first M(NMe₂)₄ binds at N–H and loses NMe₂ as HNMe₂; and in this step the grafted group loses NMe₂ as HNMe₂ to another N–H", "what_changes": "the central atom M", "here": "Sn"}, {"series": "on β-Si₃N₄(0001) with 6.0 NH₂ and 6.0 NH per nm²: Sn(NMe₂)₄ loses one NMe₂ after another, the first as it arrives from the gas", "what_changes": "the number of ligands already lost", "here": 1}], "method": {"slab": "The slab was cut from the bulk crystal, with five atomic planes. Its lowest layers are held at the bulk's places, and their cut bonds are capped with H. Its top was annealed with the learned potential PET-MAD-S 1.6, and r²SCAN+rVV10 then chose among several forms. The cell has r²SCAN+rVV10's own lattice constants. The crystal's own narrow channels run straight through the slab, to its held back. For this record DFT relaxed all but the 60 held atoms of the slab's 186 (SnSi₄₅C₆H₆₂N₇₂), in a periodic cell of 13.16 by 13.16 Å at 120° (1.50 nm²) that is 27.5 Å high. Any DFT that went into making the slab beforehand, as for its lattice constants, was done in our DFT code, another plane-wave PAW code.", "dft": "Plane-wave PAW DFT in VASP 6.6.1, with a cutoff of 500 eV, the Γ point alone, Gaussian smearing of 0.01 eV and a dipole correction. Each gas is one molecule in a box, at the same cutoff. The PAW datasets are VASP's C_GW_new, H_GW, N_GW_new, Si and Sn_d, whose projectors are applied in real space on slabs. Structures were converged on r²SCAN+rVV10's own forces, to 0.03 eV/Å unless a doubt says otherwise, by our optimiser, in which a learned potential only chooses the next point. Each energy is then a single point from a fresh start, with its total moment held at a whole number. Where a closed shell on a slab had orbitals that polarise easily, or a narrow gap, a start with opposed moments was tried too, and a triplet if that won, if the gap was narrow or, in r²SCAN+rVV10, if one atom had filled and empty levels close together. A molecule with a small gap was tried at other total moments. Other methods began from r²SCAN+rVV10's moments, and on a slab kept an open shell's total. The lowest state is given, and that search can miss a lower one. The values in HSE06-D3(BJ), rev-vdW-DF2 and RPBE are such single points on r²SCAN+rVV10's structures, and not those methods' own minima or saddles. RPBE has no dispersion term, so can put a state that dispersion binds, as it does a large adsorbed molecule, far too high. Short launches in RPBE start each run, seed its spins, and print the charges of r²SCAN+rVV10's orbitals, which they then hold still. Their energies and forces, of which VASP can warn, aren't used.", "search": "Paths were searched with the potential PET-MAD (PET-MAD-S 1.6, learned from r²SCAN without spin), with D3(BJ) added. From 21 choices of reacting atoms it relaxed 224 poses with the bonds half made, tried to climb from 32 of them to saddles, and drove the bonds from 20 other starts, and found 42 paths, repeats included. The choices were of these sorts: at an NH bonded to two Si, with that group's own hydrogen; at an NH₂ bonded to one Si, with that group's own hydrogen; at an NH bonded to two Si, with the proton of a neighbour, an NH₂ bonded to one Si; at an NH₂ bonded to one Si, with the proton of a neighbour, an NH bonded to two Si. A second learned potential made 190 further searches for saddles. 6 of the lowest paths were then tried in DFT. The record gives one that runs downhill from the gas if there is one, and otherwise the lowest, preferring those without side reactions. Each saddle has a negative curvature in DFT, and was followed down on both sides. A lower path, or another reaction altogether, may exist.", "clusters": "A value “on a cluster” is the slab's in HSE06-D3(BJ), plus the named method's less HSE06-D3(BJ)'s on C2H17N5SiSn, which is cut from each structure around the reacting atoms, with H on its 8 cut bonds. A gas is its own cluster. Those runs are PySCF's, all-electron and scalar-relativistic (X2C), with density fitting and no counterpoise correction. The functionals are in x2c-TZVPPall with added diffuse functions, and the VV10 and rVV10 terms are evaluated on densities that were converged without them. CCSD(T) is on restricted Hartree–Fock orbitals in x2c-TZVPPall, with a frozen core, and without the empty natural orbitals that MP2 and HSE06 hardly fill. MP2 adds those orbitals and the step to x2c-QZVPPall with diffuse functions, without extrapolating. Whatever the cluster leaves out, such as most of a molecule's binding by dispersion, stays the hybrid's. As a test of the cut, the change from r²SCAN+rVV10 to HSE06-D3(BJ) in the barrier differs by 0.02 eV between cluster and slab, or 2% of that value. In six other cases, ωB97M-V's values on a cluster lay a mean 0.07 eV (6%) from its values on the whole slab in our DFT code, mostly binding more, and 0.19 eV (25%) for one adsorption.", "zero_point_terms": "They are harmonic, from the vibrations of 18 atoms at and around the reacting bonds, with all the others held. Each is for r²SCAN+rVV10's own states, and needn't suit a method whose value is between others. DFT's are from central differences of 0.03 Å, which soften the turning of an X–H, so that a free H₂'s or HF's reads up to about 200i cm⁻¹. "}, "known_errors": ["This sort of step missed our check against measurements. Against 4 measured apparent activation energies, of silanes with silica's OH and of water with Al–CH₃, with zero-point terms added, r²SCAN+rVV10 was off by 0.27 eV on average (31% of their mean size), and too low in 2. On the same structures the error was 0.26 eV (30%) in HSE06-D3(BJ), 0.28 eV (33%) in rev-vdW-DF2, 0.48 eV (56%) in RPBE. Of 5 differences over 0.3 eV between those cases, r²SCAN+rVV10 had the right sign in 3, and was off by 0.45 eV (55%) on average. One reference was measured in supercritical CO₂, and one is our slope through two measured rates. No barrier of a metal precursor, or on a nitride, was checked. As a rough test of energies, one molecule's ligand exchanges in r²SCAN+rVV10 released this share of a whole cycle's measured heat, which includes the film's condensation: 72% for Al₂O₃. These checks, and any counts of repeated searches, are from calculations in our DFT code, another code. On our DFT code's structures for 81 cases, VASP's barriers and energies differed from that code's by a mean 0.016 eV in r²SCAN+rVV10 (1.4% of their mean size), by 0.009 eV or less in HSE06-D3(BJ) and RPBE (under 1%), and by 0.031 eV in rev-vdW-DF2 (3%). In the 38 quickest of 64 cases that were repeated whole, r²SCAN+rVV10's values differed by a median 0.013 eV (1%). But three of those searches ended with another path or site, and had values up to fourfold, or 1.5 eV, apart.", "In 97 random steps of this kind, searched with one potential, a second search with twice the tries found a path more than 0.1 eV lower, or one with no barrier, in 16, where barriers averaged 0.9 eV. Three slower ones hadn't ended, and neither search can find a mechanism that wasn't among its routes.", "In our DFT code, a finer k-mesh moved barriers and reaction energies by under 0.01 eV on average (under 1%), and by 0.17 eV at most.", "Energies are electronic ones, extrapolated to no smearing, with no zero-point, thermal or entropy terms and no spin–orbit coupling. They hold for this slab and coverage, and the slab's size wasn't varied for this case."], "doubts": ["Some of these results are doubtful; see the notes after them."], "reacting_bonds": {"site_and_mechanism": "at an NH₂ bonded to one Si, with that group's own hydrogen", "bonds_to_form": ["H154–N179", "Sn159–N151"], "bonds_to_break": ["N151–H154"], "bonds_free_to_break_or_stay": ["Sn159–N179"]}, "outcome": "One saddle was found on the path.", "values": [{"quantity": "barrier", "definition": "The energy of the saddle less that of the surface before the step. The path itself starts 0.15 eV above the latter, and no barrier between those two was calculated.", "eV": {"r²SCAN+rVV10": 1.15, "CCSD(T) on a cluster": 1.43, "HSE06-D3(BJ)": 1.29, "rev-vdW-DF2": 1.09, "RPBE": 1.32, "ωB97M-V on a cluster": 1.44}, "agreement": "The slab's 3 methods with dispersion span 0.20 eV, or 17% of r²SCAN+rVV10's value.", "zero_point_term_to_add_eV": {"r²SCAN+rVV10": -0.11}}, {"quantity": "reverse barrier", "definition": "The energy of the saddle less that of the path's end.", "eV": {"r²SCAN+rVV10": 0.91, "CCSD(T) on a cluster": 1.16, "HSE06-D3(BJ)": 1.04, "rev-vdW-DF2": 0.86, "RPBE": 1.06, "ωB97M-V on a cluster": 1.18}, "agreement": "The slab's 3 methods with dispersion span 0.18 eV, or 20% of r²SCAN+rVV10's value.", "zero_point_term_to_add_eV": {"r²SCAN+rVV10": -0.11}}, {"quantity": "reaction energy", "definition": "The energy of the products apart less that of the surface before the step. It's negative where the step releases energy. The surface after was relaxed from this path's end, and may not be in its lowest form.", "eV": {"r²SCAN+rVV10": 0.59, "CCSD(T) on a cluster": 0.57, "HSE06-D3(BJ)": 0.56, "rev-vdW-DF2": 0.52, "RPBE": -0.16, "ωB97M-V on a cluster": 0.57}, "agreement": "The slab's 3 methods with dispersion agree on the sign, and span 0.07 eV, or 12% of r²SCAN+rVV10's value. RPBE, without dispersion, has the opposite sign to r²SCAN+rVV10.", "zero_point_term_to_add_eV": {"r²SCAN+rVV10": -0.02}}, {"quantity": "reaction energy to the lowest product found", "definition": "The same equation's energy, to the lowest product of a separate search over sites and conformers, which a learned potential proposed and DFT relaxed. No path to that product was calculated. This case's series take this value. Its route or site, before it relaxed: at an NH₂ bonded to one Si, with that group's own hydrogen. In it N143 is bonded to H144, Si90 and Sn159; Sn159 is bonded to N143, N161, N179, N134 and N97. It's the lower of the two in r²SCAN+rVV10, but in RPBE the product of the plain reaction energy lies lower.", "eV": {"r²SCAN+rVV10": 0.41, "HSE06-D3(BJ)": 0.36, "rev-vdW-DF2": 0.4, "RPBE": 0.01}, "agreement": "The slab's 3 methods with dispersion agree on the sign, and span 0.05 eV, or 12% of r²SCAN+rVV10's value."}, {"quantity": "reaction energy before anything leaves", "definition": "The energy of the path's end less that of the surface before the step.", "eV": {"r²SCAN+rVV10": 0.23, "CCSD(T) on a cluster": 0.28, "HSE06-D3(BJ)": 0.25, "rev-vdW-DF2": 0.23, "RPBE": 0.26, "ωB97M-V on a cluster": 0.27}, "agreement": "The slab's 3 methods with dispersion agree on the sign, and span 0.02 eV, or 9% of r²SCAN+rVV10's value. RPBE, without dispersion, has the same sign as r²SCAN+rVV10.", "zero_point_term_to_add_eV": {"r²SCAN+rVV10": 0.0}}, {"quantity": "desorption energy of what leaves", "definition": "The energy of the products apart less that of the path's end. It includes the surface's relaxation afterwards, and no barrier to it was searched for.", "eV": {"r²SCAN+rVV10": 0.36, "CCSD(T) on a cluster": 0.29, "HSE06-D3(BJ)": 0.31, "rev-vdW-DF2": 0.29, "RPBE": -0.41, "ωB97M-V on a cluster": 0.3}, "agreement": "The slab's 3 methods with dispersion agree on the sign, and span 0.07 eV, or 19% of r²SCAN+rVV10's value. RPBE, without dispersion, has the opposite sign to r²SCAN+rVV10.", "zero_point_term_to_add_eV": {"r²SCAN+rVV10": -0.03}}], "rate_constants": {"about": "log₁₀ of rates in s⁻¹ over one saddle at one site, by harmonic transition-state theory. Each takes its method's energies, and r²SCAN+rVV10's quantum vibrations of the atoms that the zero-point terms cover, with those under 50 cm⁻¹ raised to that. The spread is that of the methods with dispersion. It isn't the whole error, since tunnelling, other paths, anharmonic motion and the other atoms' entropy are left out. None is given where a barrier is too low for the theory, or from a molecule that the method binds by under 3kT. They haven't been checked against measurements, and aren't rates of growth or etching.", "tables": [{"of": "From the surface before the step over the saddle.", "rates": [{"celsius": 100, "log10_per_second": {"r²SCAN+rVV10": -1.6, "CCSD(T) on a cluster": -5.5, "HSE06-D3(BJ)": -3.6, "rev-vdW-DF2": -0.9, "RPBE": -4.0, "ωB97M-V on a cluster": -5.6}, "spread_in_decades": 4.7}, {"celsius": 200, "log10_per_second": {"r²SCAN+rVV10": 1.3, "CCSD(T) on a cluster": -1.7, "HSE06-D3(BJ)": -0.2, "rev-vdW-DF2": 1.9, "RPBE": -0.5, "ωB97M-V on a cluster": -1.8}, "spread_in_decades": 3.7}, {"celsius": 300, "log10_per_second": {"r²SCAN+rVV10": 3.3, "CCSD(T) on a cluster": 0.8, "HSE06-D3(BJ)": 2.1, "rev-vdW-DF2": 3.8, "RPBE": 1.8, "ωB97M-V on a cluster": 0.7}, "spread_in_decades": 3.1}, {"celsius": 400, "log10_per_second": {"r²SCAN+rVV10": 4.7, "CCSD(T) on a cluster": 2.5, "HSE06-D3(BJ)": 3.6, "rev-vdW-DF2": 5.1, "RPBE": 3.4, "ωB97M-V on a cluster": 2.5}, "spread_in_decades": 2.6}]}, {"of": "Backwards from the path's end over the saddle. The molecule can desorb instead, so this doesn't rank gases by how readily they react.", "rates": [{"celsius": 100, "log10_per_second": {"r²SCAN+rVV10": 0.8, "CCSD(T) on a cluster": -2.5, "HSE06-D3(BJ)": -0.9, "rev-vdW-DF2": 1.5, "RPBE": null, "ωB97M-V on a cluster": -2.7}, "spread_in_decades": 4.2}, {"celsius": 200, "log10_per_second": {"r²SCAN+rVV10": 3.1, "CCSD(T) on a cluster": 0.5, "HSE06-D3(BJ)": 1.8, "rev-vdW-DF2": 3.6, "RPBE": null, "ωB97M-V on a cluster": 0.3}, "spread_in_decades": 3.3}, {"celsius": 300, "log10_per_second": {"r²SCAN+rVV10": 4.6, "CCSD(T) on a cluster": 2.4, "HSE06-D3(BJ)": 3.5, "rev-vdW-DF2": 5.0, "RPBE": null, "ωB97M-V on a cluster": 2.3}, "spread_in_decades": 2.7}, {"celsius": 400, "log10_per_second": {"r²SCAN+rVV10": 5.6, "CCSD(T) on a cluster": 3.8, "HSE06-D3(BJ)": 4.7, "rev-vdW-DF2": 6.0, "RPBE": null, "ωB97M-V on a cluster": 3.6}, "spread_in_decades": 2.4}]}]}, "notes": ["HSE06-D3(BJ)'s exact exchange is on VASP's coarser grid (PRECFOCK = Fast). "], "states": {"about": "All of these are r²SCAN+rVV10's, unless a key names another method. An atom's number is its place in the cell, and a bonded neighbour is any atom within about 1.3 times the sum of the covalent radii, which at a saddle can be a mere contact. Energies count from the surface before the step, with any arriving gas far away. An imaginary wavenumber is from DFT's curvature along a direction that the optimiser's model gave, so its size is roughly a lower limit. Stiff vibrations are the harmonic ones above 1300 cm⁻¹, of the atoms around the reacting bonds alone. A slab's gap and edges are those of the whole thin slab at its k-points, surface states and underside included, so they aren't the material's own. Where a molecule has no bound empty level, its LUMO is a state of its box. The dipole is the whole cell's, and is positive where its positive end is on top. Bader's charges are from VASP's smooth valence density, in basins that critic2 found, and in tests lay up to 0.23 e from those of our DFT code (about 6% of Si's, and 10% of H's). ", "in_order": [{"state": "the surface before the step", "is": "a minimum", "energy_eV": 0.0, "lengths_Å": {"H154–N179": 2.79, "Sn159–N151": 4.05, "N151–H154": 1.02, "Sn159–N179": 2.08}, "bonded_neighbours_Å": {"N151": "H157 1.01, H154 1.02, Si92 1.74", "H154": "N151 1.02", "Sn159": "N134 2.01, N170 2.04, N161 2.04, N179 2.08", "N179": "C180 1.46, C178 1.46, Sn159 2.08"}, "bader_charges_e": {"N151": -1.66, "H154": 0.43, "Sn159": 2.1, "N179": -1.23}, "gap_eV": {"r²SCAN+rVV10": 3.47, "HSE06-D3(BJ)": 4.04}, "band_edges_from_the_vacuum_eV": {"r²SCAN+rVV10": {"highest_filled": -4.27, "lowest_empty": -0.8}, "HSE06-D3(BJ)": {"highest_filled": -4.88, "lowest_empty": -0.84}}, "dipole_e_Å": 0.73}, {"state": "the path's start", "is": "a minimum", "energy_eV": 0.15, "lengths_Å": {"H154–N179": 2.3, "Sn159–N151": 4.15, "N151–H154": 1.02, "Sn159–N179": 2.06}}, {"state": "the saddle", "is": "a saddle", "energy_eV": 1.15, "lengths_Å": {"H154–N179": 1.37, "Sn159–N151": 2.37, "N151–H154": 1.22, "Sn159–N179": 2.3}, "angles_deg": {"N151–H154–N179": 147, "Sn159–N179–H154": 74, "H154–N151–Sn159": 73, "N179–Sn159–N151": 64}, "imaginary_wavenumber_per_cm": 910, "bonded_neighbours_Å": {"N151": "H157 1.02, H154 1.22, Si92 1.75, Sn159 2.37", "H154": "N151 1.22", "Sn159": "N170 2.07, N161 2.08, N134 2.13, N179 2.30, N151 2.37", "N179": "C178 1.45, C180 1.45, Sn159 2.30"}, "bader_charges_e": {"N151": -1.71, "H154": 0.49, "Sn159": 2.12, "N179": -1.23}, "gap_eV": {"r²SCAN+rVV10": 3.0, "HSE06-D3(BJ)": 3.95}, "dipole_e_Å": 0.45}, {"state": "the path's end", "is": "a minimum", "energy_eV": 0.23, "lengths_Å": {"H154–N179": 1.02, "Sn159–N151": 2.07, "N151–H154": 2.31, "Sn159–N179": 3.69}, "bonded_neighbours_Å": {"N151": "H157 1.01, Si92 1.73, Sn159 2.07", "H154": "N179 1.02", "Sn159": "N170 2.05, N161 2.06, N151 2.07, N134 2.09", "N179": "H154 1.02, C180 1.45, C178 1.45"}, "bader_charges_e": {"N151": -1.74, "H154": 0.44, "Sn159": 2.1, "N179": -1.2}, "gap_eV": {"r²SCAN+rVV10": 3.6, "HSE06-D3(BJ)": 4.2}, "dipole_e_Å": 0.55}, {"state": "the surface after the step", "is": "a minimum", "lengths_Å": {"Sn159–N151": 2.05}, "stiff_vibrations_per_cm": [3464, 3558], "bonded_neighbours_Å": {"N151": "H157 1.01, Si92 1.73, Sn159 2.05", "Sn159": "N161 2.05, N151 2.05, N170 2.06, N134 2.09"}, "bader_charges_e": {"N151": -1.74, "Sn159": 2.1}, "gap_eV": {"r²SCAN+rVV10": 3.59, "HSE06-D3(BJ)": 4.12}, "band_edges_from_the_vacuum_eV": {"r²SCAN+rVV10": {"highest_filled": -4.37, "lowest_empty": -0.78}, "HSE06-D3(BJ)": {"highest_filled": -4.97, "lowest_empty": -0.85}}, "dipole_e_Å": 0.65}, {"state": "the leaving gas", "is": "a molecule of C₂H₇N", "lengths_Å": {"H154–N179": 1.01}, "bonded_neighbours_Å": {"H154": "N179 1.01", "N179": "H154 1.01, C178 1.45, C180 1.45"}, "bader_charges_e": {"H154": 0.4, "N179": -1.14}, "homo_lumo_gap_eV": {"r²SCAN+rVV10": 5.13, "HSE06-D3(BJ)": 5.61}}]}, "structures": {"about": "Positions in Å of the reacting groups and the atoms that hold them, with the vacuum along +z. The slab is periodic in its plane, so two bonded atoms may be printed a cell apart. The minima and saddles are r²SCAN+rVV10's.", "the path's start": "Si92 7.72 1.37 13.01; N134 8.63 -2.44 14.42; N151 6.76 1.28 14.44; H154 7.34 1.06 15.25; H157 6.12 2.04 14.62; Sn159 8.40 -2.01 16.37; N161 10.06 -2.82 17.23; N170 6.73 -3.04 17.02; C178 9.67 0.39 17.61; N179 8.45 -0.03 16.94; C180 7.28 0.53 17.61; H181 10.54 -0.13 17.21; H182 9.65 0.21 18.70; H183 9.81 1.48 17.47; H184 6.36 0.29 17.07; H185 7.37 1.63 17.63; H186 7.17 0.19 18.65", "the saddle": "Si92 7.73 1.34 12.99; N134 8.48 -2.06 14.61; N151 6.89 1.12 14.51; H154 7.42 1.77 15.41; H157 5.90 1.33 14.53; Sn159 7.99 -0.44 15.91; N161 9.70 -0.77 17.05; N170 6.34 -1.30 16.82; C178 9.23 2.51 16.90; N179 8.03 1.74 16.64; C180 6.99 2.05 17.61; H181 9.95 2.39 16.08; H182 9.73 2.23 17.84; H183 8.98 3.58 16.97; H184 6.04 1.62 17.29; H185 6.86 3.14 17.70; H186 7.21 1.67 18.62", "the path's end": "Si92 7.73 1.35 13.03; N134 8.47 -2.14 14.58; N151 6.98 1.09 14.57; H154 7.80 2.69 16.01; H157 6.18 1.60 14.91; Sn159 7.81 -0.46 15.66; N161 9.42 -0.07 16.88; N170 6.18 -1.14 16.71; C178 8.86 3.58 17.53; N179 7.66 2.98 16.98; C180 6.49 3.83 17.09; H181 9.72 2.96 17.28; H182 8.78 3.62 18.62; H183 9.05 4.60 17.17; H184 5.64 3.36 16.59; H185 6.63 4.84 16.64; H186 6.23 3.97 18.14"}, "notes_on_the_results": {"doubts": ["The step draws N134 and N151, which are to hold Sn159, from 4.2 to 3.6 Å apart. Its energies include any strain of that, and may be far lower at a closer pair."]}, "run_times": ["search for the lowest product with the learned potential PET-MAD and D3(BJ), 2 runs (186 to 196 atoms): 861 to 1,551 s each on 16 vCPUs (AMD EPYC).", "first guesses at the step's saddles with the learned potential PET-MAD and D3(BJ), 2 runs (186 to 196 atoms): 823 to 1,413 s each on 16 vCPUs (AMD EPYC, Intel Xeon).", "relaxations with a learned potential, and not DFT, 2 runs (176 to 186 atoms): 14 to 86 s each on one shared H100.", "checks of the proposed structures with the learned potential PET-MAD and D3(BJ), 3 runs (186 to 196 atoms): 69 to 241 s each on 8 vCPUs (AMD EPYC, Intel Xeon).", "search for the step's paths with the learned potential PET-MAD and D3(BJ) (186 atoms): 6,152 s on 16 vCPUs (Intel Xeon).", "searches for saddles and their ends with a learned potential, and not DFT, 3 runs (186 atoms): 28 to 186 s each on one shared H100.", "single points of a molecule or a capped cluster in HSE06-D3(BJ), ωB97M-V, r²SCAN+rVV10, in a triple-zeta basis, in PySCF, 5 runs (10 to 26 atoms): 28 to 305 s each on 8 vCPUs (AMD EPYC, Intel Xeon).", "CCSD(T) of a molecule or a capped cluster in a triple-zeta basis, with MP2 in a quadruple-zeta one, in PySCF, 4 runs (16 to 26 atoms): 353 to 2,394 s each on 16 vCPUs (AMD EPYC).", "CCSD(T) of a molecule or a capped cluster in a triple-zeta basis, with MP2 in a quadruple-zeta one, in PySCF (10 atoms): 22 s on 8 vCPUs (AMD EPYC)."]}